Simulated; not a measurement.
{"formula": "Co3O4", "space_group": "Fd-3m", "property": "the optical frequencies, with the atoms that move in each", "method": {"name": "lattice dynamics at Γ, starting from the crystal as relaxed in r²SCAN+U (U = 2.3 eV on Co)", "program": "our DFT code", "run_in": "r²SCAN+U", "as_run": ["Our DFT code calculated the vibrations at Γ from displacements in r²SCAN+U, for the relaxed crystal, in its magnetic order and averaged over that order's domains."], "in_general": "The harmonic frequencies at the zone centre of the primitive cell are calculated in the ground state's own method and magnetic order, for a metal or an insulator. They leave out the longitudinal shift, anharmonicity and the rest of the zone, so they can't show that a crystal is stable. Against 15 or more crystals' measurements, r²SCAN's and HSE06's highest frequency was typically 2 or 3% off, more if soft. Our DFT code gives the force constants, or VASP the forces on displaced atoms, from which our own scripts take them. The scripts impose the crystal's symmetry and the acoustic sum rule, and find the modes."}, "values": {"lowest_optical_vibration_at_Γ_in_cm⁻¹": 202, "highest_vibration_at_Γ_without_the_longitudinal_shift_in_cm⁻¹": 710}, "structure": {"origin_choice": 2, "cell": {"a": 8.084}, "sites": [["Co", "8a", 0.125, 0.125, 0.125], ["Co", "16d", 0.5, 0.5, 0.5], ["O", "32e", 0.2639, 0.2639, 0.2639]], "relaxed_in": "r²SCAN+U (U = 2.3 eV on Co)", "starting_structure": "a measured one from the Crystallography Open Database"}, "notes_on_the_results": {"notes": ["Our DFT code calculated the vibrations at Γ from displacements in r²SCAN+U, for the relaxed crystal, in its magnetic order and averaged over that order's domains.", "Optical vibrations at Γ in cm⁻¹, each with the element that has the largest share of its kinetic energy: 202 (×3, 92% Co), 224 (×3, 88% Co), 244 (×3, 77% Co), 368 (×2, 98% Co), 399 (×3, 93% Co), 457 (×3, 100% O), 480 (100% Co), 497 (×2, 100% O), 531 (×2, 98% O), 533 (×3, 77% O), 533 (×3, 95% O), 568 (×3, 71% O), 630 (×3, 97% O), 673 (×3, 84% O), 697 (100% O), 710 (100% O). In a polar crystal these are the transverse frequencies.", "Each element's frequency in cm⁻¹, if one of its atoms moved in every primitive cell, all in step, with the other atoms held, as a root mean square over sites and directions: Co 342 and O 548. The root mean square of all the frequencies at Γ, with the three acoustic ones as zero, is 471 cm⁻¹."]}, "run_times": {"this_calculation": ["Our DFT code, r²SCAN+U finite-difference Γ-point phonons with their ground state (28 atoms, 64 k-points, spin-polarised): 42 min on 16 vCPUs (AMD EPYC)."]}}